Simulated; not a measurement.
{"formula": "Ti10GeSb6", "space_group": "P-31m", "property": "Bader charges", "method": {"name": "r²SCAN, with Bader's analysis of the density", "program": "our DFT code", "known_error": "In our tests on over 100 crystals, our DFT code's and VASP's mean charges of an element differed by 0.01 e in the median, and by about 0.3 e at most, in perchlorates, where our DFT code's match a calculation with all the electrons."}, "notes": ["Sites are numbered by element in the order of the structure's list, and are given only where an element's atoms differ by 0.05 e or more.", "A Bader charge is not an oxidation state: in a salt it's usually smaller, and in an alloy it also counts how the atoms share the space.", "Our own script averages the atoms' charges, and gives any maximum of the density on a bond between two like atoms of a non-metal or metalloid to those atoms.", "Electrons between the atoms, as in an electride, count as an atom's unless the density has a maximum there.", "The values leave out spin–orbit coupling."], "values": {"mean_charges_e": {"Ti": 1.09, "Ge": -1.48, "Sb": -1.57}, "charges_of_unlike_sites_e": {"Ti1": 0.99, "Ti2": 0.98, "Ti3": 1.16}, "mean_basin_volumes_Å3": {"Ti": 12.2, "Ge": 22.7, "Sb": 27.9}}, "structure": {"cell": {"a": 8.095, "c": 5.494}, "sites": [["Ti", "2c", "1/3", "2/3", 0], ["Ti", "2d", "1/3", "2/3", 0.5], ["Ti", "6k", 0.2581, 0, 0.2635], ["Ge", "1a", 0, 0, 0], ["Sb", "6k", 0.3884, 0, 0.7503]], "relaxed_in": "r²SCAN", "starting_structure": "a calculated one from the Alexandria database"}, "ground_state": {"method": "r²SCAN", "program": "our DFT code", "energy_above_hull_meV_per_atom": 0, "magnetic_order": "none"}, "run_times": {"this_property": ["Our DFT code, r²SCAN single point with Bader charges (17 atoms, 324 k-points): 26 s on 16 vCPUs (AMD EPYC)."]}}